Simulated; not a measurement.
{"formula": "Mo3Si", "space_group": "Pm-3n", "property": "relaxed structure and ground state", "method": {"name": "LDA", "program": "dft", "in_general": "The crystal is relaxed with density functional theory in a plane-wave PAW code, using LDA, the local density approximation, with spin. DFT starts from a learned potential's guess (PET-MAD or PET-OMat) where that lies near the starting structure, and from the starting structure too where the guess goes far. A few collinear magnetic orders are tried wherever a moment survives, and the relaxation keeps the starting symmetry unless such an order lowers it. All this is at 0 K, for perfectly ordered crystals, without zero-point energy, spin–orbit coupling, a Hubbard U or long-range dispersion forces.", "caveats": ["Its PAW files were made for PBE, and in tests two programs' LDA formation energies typically differed by 0.01 eV per atom, and by 0.02 in oxides."]}, "values": {"volume_Å3_per_atom": 14.12, "density_g_per_cm3": 9.29, "formation_energy_eV_per_atom": -0.372, "band_gap_eV": 0.0, "magnetic_order": "none"}, "structure": {"cell": {"a": 4.834}, "sites": [["Mo", "6c", 0.25, 0, 0.5], ["Si", "2a", 0, 0, 0]], "relaxed_in": "LDA", "starting_structure": "a measured one from the Crystallography Open Database", "before_relaxation": {"space_group": "Pm-3n", "cell": {"a": 4.889}, "sites": [["Mo", "6c", 0.25, 0, 0.5], ["Si", "2a", 0, 0, 0]]}}, "measured": ["Measured at an unlisted temperature: a = 4.889 Å (Dopovidi Akademii Nauk Ukrains'koi RSR, Seriya A: Fiziko-Tekhnichni ta Matematichni Nauki, page 553, 1970; COD 1539541). The relaxed volume is 3.3% smaller."], "notes_on_the_results": {"notes": ["Relaxed Mo₃Si: space group Pm-3n, 8 atoms in the primitive cell, 14.12 Å³ per atom, 9.29 g/cm³", "Neighbours: Mo has 10 Mo (2 at 2.42 and 8 at 2.96 Å) and 4 Si at 2.70 Å. Si has 12 Mo at 2.70 Å [icosahedron].", "Formation energy: −0.372 eV per atom, from bcc Mo (space group Im-3m) and Si (space group Fd-3m).", "Magnetism: no moments. No lower state came from starting with parallel spins.", "Band gap (LDA): none, so it is a metal. The density of states at the Fermi level, averaged over about 0.1 eV, is 0.44 per eV per atom."]}, "run_times": {"this_calculation": ["LDA single point, 5 runs (8 atoms): from 3 s (250 k-points, light settings) to 5 s (864 k-points) on 4 vCPUs (Intel Xeon), summing to 20 s.", "LDA relaxation (8 atoms, 500 k-points, 5 steps): 6 s on 4 vCPUs (Intel Xeon).", "LDA single point with band energies (8 atoms, 500 k-points, bands at 85 k-points): 22 s on 4 vCPUs (Intel Xeon).", "Together these used 3.2 vCPU-minutes."]}}